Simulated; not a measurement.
{"formula": "Zr6PdC4", "space_group": "Cmcm", "property": "plasma frequency and Fermi velocity", "method": {"name": "r²SCAN", "program": "The DFT code and BoltzTraP2 26.3.1", "known_error": "In our tests on 28 metals, its plasma frequencies missed the measured ones by 13% in the median and were mostly too high, most of all in the magnets Fe and FeSn, at 1.7 and 2.6 times the measured."}, "notes": ["BoltzTraP2 interpolated the bands from 309 irreducible k-points. The sums over the Fermi surface are at 300 K, without spin–orbit coupling. The plasma frequency is Drude's, unscreened. All electrons are taken to have one mean free path λ, which isn't calculated. Correlations that make electrons heavier are left out."], "structure": {"cell": {"a": 3.368, "b": 11.197, "c": 17.746}, "sites": [["Zr", "4a", 0, 0, 0], ["Zr", "4c", 0, 0.1544, 0.25], ["Zr", "8f", 0, 0.2761, 0.5775], ["Zr", "8f", 0, 0.4597, 0.1507], ["Pd", "4c", 0, 0.8361, 0.25], ["C", "8f", 0, 0.0893, 0.1221], ["C", "8f", 0, 0.3609, 0.0395]], "relaxed_in": "r²SCAN", "starting_structure": "a calculated one from the Alexandria database"}, "values": {"plasma_frequency_eV": 2.66, "rms_fermi_velocity_1e5_m_per_s": 3.53, "resistivity_times_mean_free_path_1e-16_ohm_m2": 26.9, "lowest_plasma_frequency_eV": 1.6, "highest_plasma_frequency_eV": 3.48, "resistivity_times_mean_free_path_along_best_axis_1e-16_ohm_m2": 16.1, "resistivity_times_mean_free_path_along_worst_axis_1e-16_ohm_m2": 58.4}, "ground_state": {"method": "r²SCAN", "program": "dft", "energy_above_hull_meV_per_atom": 3, "magnetic_order": "none"}, "notes_on_the_results": {"notes": ["The plasma frequency is 3.48 eV along a, 2.55 along b and 1.60 along c, with a root mean square of 2.66. On their own k-mesh, these sums have 0.33 states per eV and atom at the Fermi level.", "The resistivity times λ is 16.1 × 10⁻¹⁶ Ω m² along a, 30.9 along b and 58.4 along c, with a harmonic mean of 26.9."]}, "run_times": {"this_property": ["r²SCAN single point with band energies, 5 runs (22 atoms, 160 k-points): from 24 s (bands at 54 k-points) to 96 s (bands at 320 k-points) on 16 vCPUs (Intel Xeon), summing to 4.6 min.", "BoltzTraP2, band interpolation and Boltzmann transport, 3 runs (22 atoms): from 3 s (8 bands, 54 irreducible k-points) to 3 s (8 bands, 309 irreducible k-points) on 4 vCPUs (AMD EPYC), summing to 9 s.", "Together these used 74 vCPU-minutes."]}}